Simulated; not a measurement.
{"formula": "LaMg2Au2Sn2", "space_group": "R-3m", "property": "Bader charges", "method": {"name": "r²SCAN, with Bader's analysis of the density", "program": "our DFT code", "known_error": "In our tests on over 100 crystals, our DFT code's and VASP's mean charges of an element differed by 0.01 e in the median, and by about 0.3 e at most, in perchlorates, where our DFT code's match a calculation with all the electrons."}, "notes": ["A Bader charge is not an oxidation state: in a salt it's usually smaller, and in an alloy it also counts how the atoms share the space.", "Our own script averages the atoms' charges, and gives any maximum of the density on a bond between two like atoms of a non-metal or metalloid to those atoms.", "Electrons between the atoms, as in an electride, count as an atom's unless the density has a maximum there.", "The values leave out spin–orbit coupling."], "values": {"mean_charges_e": {"La": 1.44, "Mg": 1.58, "Au": -1.64, "Sn": -0.65}, "mean_basin_volumes_Å3": {"La": 24.9, "Mg": 6.4, "Au": 30.9, "Sn": 30.2}}, "structure": {"cell": {"a": 4.603, "c": 26.156}, "sites": [["La", "3a", 0, 0, 0], ["Mg", "6c", 0, 0, 0.1388], ["Au", "6c", 0, 0, 0.4424], ["Sn", "6c", 0, 0, 0.2597]], "relaxed_in": "r²SCAN", "starting_structure": "a calculated one from the Alexandria database"}, "ground_state": {"method": "r²SCAN", "program": "our DFT code", "energy_above_hull_meV_per_atom": 51, "magnetic_order": "none"}, "run_times": {"this_property": ["Our DFT code, r²SCAN single point with Bader charges (7 atoms, 578 k-points): 12 s on 4 vCPUs (AMD EPYC)."]}}